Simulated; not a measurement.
{"formula": "Tl3Th2PuTe6", "space_group": "C2/m", "property": "relaxed structure and formation energy", "method": {"name": "r²SCAN+rVV10", "program": "dft", "known_error": "On compounds of Pa to Cm in our tests, with or without rVV10, it missed over 50 measured formation enthalpies by 0.07 to 0.08 eV per atom and 147 volumes by 2.2% on average."}, "notes": ["A learned potential took the relaxation's first steps, and DFT finished it. No distortion of lower symmetry was looked for, except any that an order of spins or orbitals brings, so the crystal may be unstable against one.", "The values with spin–orbit coupling rest on a further run, with no atom moved and the spins started along c. All the others leave it out. With Pa to Cm we haven't tested the coupling's effect on the formation energy against measurement, and it can differ much between functionals and between programs.", "The hull is built from a list of measured and predicted phases of these elements, in the same method. Most of those were relaxed by a learned potential and then loosely by DFT, which in a few left the potential's cell as it was.", "In our tests the cohesive energies of Th to Cm missed by up to 1 eV per atom.", "Without spin–orbit coupling, which lowers free atoms of Tl, Pb, Bi and Po, the cohesive energy is too high.", "The density takes Pu's mass number as 244.", "The states at the Fermi level are averaged over about 0.1 eV.", "A label such as Tl1 counts that element's sites, in the structure's order.", "The formation energy is relative to hcp Tl, fcc Th, distorted δ-Pu (not its usual form, antiferromagnetic in r²SCAN+rVV10, unlike the real metal) and trigonal Te.", "Our list of phases has no other structure of this formula, so none was compared.", "A partly filled 5f shell has several states in r²SCAN, and a calculation can end in one that is up to 0.1 eV per atom above the lowest, with another gap and another ranking of the magnetic orders. In our tests, r²SCAN's volumes for metals with moments on plutonium ran from 6% too small to 10% too large.", "The moments on plutonium are the spins alone, without the orbital moment, which opposes the spin and is usually as large or larger. The real moments on plutonium, and their order, may be quite different, and in many such metals they vanish. With five 5f electrons plutonium's real moment is about 1 μB at most, and with six it is zero, so a larger spin here doesn't mean a larger real moment.", "Thorium and plutonium have no stable isotopes, so this crystal is radioactive.", "DFT can miss strong correlation in the 5f bands of plutonium, so the real states at the Fermi level may be quite different.", "r²SCAN+rVV10 can give a metal moments that are too large, or that the real one lacks, and can choose the wrong order."], "caution": "Some of these results are doubtful; see the notes after them.", "values": {"formation_energy_eV_per_atom": -1.013, "energy_above_hull_meV_per_atom": 64, "cohesive_energy_eV_per_atom": 4.22, "band_gap_eV": 0.0, "states_at_fermi_level_per_eV_per_atom": 0.43, "unenhanced_sommerfeld_coefficient_mJ_per_K2_per_mol_of_atoms": 1.01, "density_g_per_cm3": 8.13, "volume_Å3_per_atom": 35.52, "magnetic_order": "ferromagnetic", "kind_of_order_is_decided_in_this_method": false, "net_moment_μB_per_formula_unit": 6.99, "formation_energy_with_spin_orbit_eV_per_atom": -0.964, "band_gap_with_spin_orbit_eV": 0.0, "states_at_fermi_level_with_spin_orbit_per_eV_per_atom": 0.59, "dimensions_of_bonding": 3, "is_polar": false, "nearest_neighbours_Å": {"Th–Te": 3.16, "Pu–Te": 3.19, "Tl–Te": 3.42}, "neighbours": {"Tl1": "6 Te (2 at 3.42 and 4 at 3.44 Å) [TlTe₆ octahedron, angles 80 to 100°]", "Tl2": "6 Te (2 at 3.42 and 4 at 3.44 Å) [TlTe₆ octahedron, angles 80 to 100°]", "Th": "6 Te at 3.16 Å [ThTe₆ octahedron]", "Pu": "6 Te (2 at 3.19 and 4 at 3.20 Å) [PuTe₆ octahedron]", "Te1": "2 Th at 3.16 Å, 1 Pu at 3.19 Å and 3 Tl (1 at 3.42 and 2 at 3.44 Å)", "Te2": "2 Th at 3.16 Å, 1 Pu at 3.20 Å and 3 Tl (1 at 3.42 and 2 at 3.44 Å)"}, "lowest_mixture_of_other_formulas": [{"formula": "Tl2ThTe3", "space_group": "C2/m", "share_of_atoms": 0.481, "formation_energy_eV_per_atom": -0.927, "structure_is_from": "Alexandria"}, {"formula": "Th7Te12", "space_group": "P-6", "share_of_atoms": 0.235, "formation_energy_eV_per_atom": -1.46, "structure_is_from": "the Materials Project"}, {"formula": "Pu3Te4", "space_group": "I-43d", "share_of_atoms": 0.194, "formation_energy_eV_per_atom": -1.486, "structure_is_by_analogy": true}, {"formula": "Tl", "share_of_atoms": 0.089}], "energy_above_that_mixture_meV_per_atom": 64}, "structure": {"cell": {"a": 7.711, "b": 13.375, "c": 8.658, "beta": 107.31}, "sites": [["Tl", "2a", 0, 0, 0], ["Tl", "4g", 0, 0.3354, 0], ["Th", "4h", 0, 0.1676, 0.5], ["Pu", "2d", 0, 0.5, 0.5], ["Te", "4i", 0.2365, 0, 0.7229], ["Te", "8j", 0.2442, 0.3316, 0.726]], "relaxed_in": "r²SCAN+rVV10", "before_relaxation": {"source": "a calculated one from the Alexandria database", "space_group": "C2/m", "cell": {"a": 7.754, "b": 13.427, "c": 8.755, "beta": 107.16}, "sites": [["Tl", "2a", 0, 0, 0], ["Tl", "4g", 0, 0.3346, 0], ["Th", "4h", 0, 0.167, 0.5], ["Pu", "2d", 0, 0.5, 0.5], ["Te", "4i", 0.2372, 0, 0.7203], ["Te", "8j", 0.2421, 0.332, 0.7217]]}}, "notes_on_the_results": {"notes": ["Through its 6 Te, each Tl shares edges with 6 Tl, 4 Th and 2 Pu, and corners with 4 Th and 2 Pu. Through its 6 Te, Th shares edges with 6 Tl, 3 Th and 3 Pu, and corners with 6 Tl. Through its 6 Te, Pu shares edges with 6 Tl and 6 Th, and corners with 6 Tl.", "The magnetic order is undecided, since the lowest states are too close to rank with confidence.", "Spin–orbit coupling's change in the states at the Fermi level is so large that it may come from a sharp peak in the density of states, and is then unreliable."]}, "run_times": {"relaxation_and_ground_state": ["The learned potential PET-OMat, first guess at the structure, which DFT may not use (12 atoms): 12 s on 4 vCPUs (AMD EPYC).", "r²SCAN+rVV10 single point (12 atoms, 3×3×3 k-mesh, spin-polarised): 8.6 min on 4 vCPUs (Intel Xeon).", "r²SCAN+rVV10 single point, 11 runs (spin-polarised, light settings): from 41 s (12 atoms, 96 k-points) to 3.8 min (24 atoms, 48 k-points) on 16 vCPUs, summing to 18 min.", "r²SCAN+rVV10 relaxation, 3 runs (spin-polarised): from 4.7 min (12 atoms, 245 k-points, 2 steps) to 28 min (24 atoms, 147 k-points, 2 steps) on 16 vCPUs (Intel Xeon), summing to 38 min.", "r²SCAN+rVV10 single point with band energies, 3 runs (12 atoms, 245 k-points, spin-polarised): from 2.7 min (bands at 41 k-points) to 3.9 min (bands at 196 k-points) on 16 vCPUs (Intel Xeon), summing to 9.4 min.", "r²SCAN+rVV10 single point with density of states (12 atoms, 48 k-points, 384-point k-mesh for the density of states, spin-polarised): 2.1 min on 16 vCPUs (Intel Xeon).", "r²SCAN+rVV10+SOC single point with density of states (12 atoms, 48 k-points, 384-point k-mesh for the density of states): 21 min on 16 vCPUs (Intel Xeon).", "Together these used 24 vCPU-hours."]}}